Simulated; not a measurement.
{"formula": "CsNa2Fe3(P2O7)2Cl", "space_group": "C2/c", "property": "Bader charges", "method": {"name": "r²SCAN+U (U = 2.5 eV on Fe), with Bader's analysis of the density", "program": "our DFT code", "known_error": "In our tests on over 100 crystals, our DFT code's and VASP's mean charges of an element differed by 0.01 e in the median, and by about 0.3 e at most, in perchlorates, where our DFT code's match a calculation with all the electrons."}, "notes": ["Sites are numbered by element in the order of the structure's list, and are given only where an element's atoms differ by 0.05 e or more.", "A Bader charge is not an oxidation state: in a salt it's usually smaller, and in an alloy it also counts how the atoms share the space.", "Our own script averages the atoms' charges, and gives any maximum of the density on a bond between two like atoms of a non-metal or metalloid to those atoms.", "The remaining notes are on the crystal's structure and ground state.", "In our tests on oxides, the gap in r²SCAN with a U missed measured ones by 0.5 eV on average, and was about as often too wide as too narrow.", "r²SCAN+U can choose the wrong magnetic order, or give one to a crystal that really has none."], "values": {"mean_charges_e": {"Cs": 0.9, "Na": 0.9, "Fe": 1.53, "P": 3.87, "O": -1.57, "Cl": -0.75}, "charges_of_unlike_sites_e": {"Fe1": 1.49, "Fe2": 1.55, "O1": -1.54, "O2": -1.62, "O3": -1.56, "O4": -1.56, "O5": -1.57, "O6": -1.57, "O7": -1.57}, "mean_basin_volumes_Å3": {"Cs": 32.4, "Na": 8.7, "Fe": 10.6, "P": 2.8, "O": 15.2, "Cl": 25.8}}, "structure": {"cell": {"a": 20.914, "b": 5.235, "c": 13.769, "beta": 118.62}, "sites": [["Cs", "4a", 0, 0, 0], ["Na", "8f", 0.221, 0.0349, 0.1517], ["Fe", "4e", 0, 0.5625, 0.25], ["Fe", "8f", 0.1543, 0.0111, 0.8432], ["P", "8f", 0.12, 0.4863, 0.6748], ["P", "8f", 0.1587, 0.4761, 0.4928], ["O", "8f", 0.0416, 0.4966, 0.6519], ["O", "8f", 0.1081, 0.4762, 0.0509], ["O", "8f", 0.119, 0.3714, 0.8859], ["O", "8f", 0.158, 0.1885, 0.4738], ["O", "8f", 0.155, 0.7754, 0.214], ["O", "8f", 0.1685, 0.2979, 0.2457], ["O", "8f", 0.2324, 0.4187, 0.0734], ["Cl", "4e", 0, 0.0375, 0.25]], "relaxed_in": "r²SCAN+U (U = 2.5 eV on Fe)", "starting_structure": "a measured one from the Crystallography Open Database"}, "ground_state": {"method": "r²SCAN+U", "program": "our DFT code", "energy_above_hull_meV_per_atom": 0, "magnetic_order": "antiferromagnetic"}, "run_times": {"this_property": ["Our DFT code, r²SCAN+U single point with Bader charges (100 atoms, 40 k-points, spin-polarised): 33 min on 32 vCPUs (Intel Xeon)."]}}